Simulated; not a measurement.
{"formula": "Cs2NaSb", "space_group": "P6_3/mmc", "property": "spin–orbit splittings at the band edges", "method": {"name": "r²SCAN with spin–orbit coupling", "program": "dft", "known_error": "In our tests on 11 semiconductors with no atom heavier than tellurium, r²SCAN's split-off energies were typically 5% under the measured ones (in Carrier and Wei, arXiv:cond-mat/0403409), while its gaps are usually too narrow, and its spin splittings have had only one test against measurement (Sakano et al., arXiv:1205.3005)."}, "notes": ["The bands, and so the gap, were made self-consistent with spin–orbit coupling, with no atom moved.", "The crystal has an inversion, which with time reversal keeps every level twofold, so no band's spins are split.", "The remaining notes are on the crystal's structure and ground state.", "Without spin–orbit coupling, a narrow gap in r²SCAN+rVV10 of a compound of Sb, Te, Hg or Tl can be too wide as well as too narrow.", "With spin–orbit coupling a gap in r²SCAN+rVV10 is usually too narrow, so it needn't be nearer the real one than the gap without."], "values": {"r²SCAN_gap_without_the_coupling_eV": 0.91, "r²SCAN_gap_with_the_coupling_eV": 0.76, "valence_top_at": "Γ", "conduction_bottom_at": "Γ", "valence_spin_splitting_meV": 0, "valence_spin_splitting_coefficient_α_eV_Å": 0, "conduction_spin_splitting_meV": 0, "conduction_spin_splitting_coefficient_α_eV_Å": 0}, "structure": {"cell": {"a": 5.76, "c": 12.361}, "sites": [["Cs", "4f", "1/3", "2/3", 0.5858], ["Na", "2b", 0, 0, 0.25], ["Sb", "2c", "1/3", "2/3", 0.25]], "relaxed_in": "r²SCAN+rVV10", "starting_structure": "a calculated one, made by putting other elements into a structure from the Materials Project or the Crystallography Open Database and relaxing it with the learned potential PET-OMat"}, "ground_state": {"method": "r²SCAN+rVV10", "program": "dft", "energy_above_hull_meV_per_atom": 0, "magnetic_order": "none"}, "notes_on_the_results": {"notes": ["Without the coupling, neither edge is a threefold level that lies clear of the other bands, so no split-off energy is given."]}, "run_times": {"this_property": ["r²SCAN single point, 2 runs (8 atoms): 11 s (32 k-points) and 11 s (147 k-points) on 4 vCPUs (Intel Xeon).", "r²SCAN single point with band energies, 2 runs (8 atoms, 108 k-points): 15 s (bands at 28 k-points) and 21 s (bands at 60 k-points) on 4 vCPUs (Intel Xeon).", "r²SCAN+SOC single point with band energies (8 atoms, 75 k-points, with a search for the band edges over many further k-points): 17 s on 16 vCPUs (Intel Xeon).", "Together these used 8.4 vCPU-minutes."]}}